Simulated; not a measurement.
{"formula": "Sm2SnS5", "space_group": "Pbam", "property": "phonon spectrum", "method": {"name": "harmonic phonons by finite displacements in r²SCAN", "program": "Our DFT code for the forces and phonopy 4.13 for the interpolation, with our own scripts for the force constants and sums", "known_error": "In our tests of r²SCAN on insulators without moments, the highest optical frequency at Γ, without any longitudinal shift, was typically 1.3% from the measured one (91 crystals) and the entropy at 298 K 1.2% (62), with nine in ten within about 6 and 4%, but one soft polar mode was 30% too low."}, "notes": ["The force constants are from frozen waves at 8 distinct wavevectors, on a superlattice that is at least 7 Å across.", "The LO–TO splitting is from Born charges and ε∞ found by perturbation theory in our DFT code with r²SCAN.", "The optical frequencies at Γ are without the shift of the longitudinal modes.", "On a superlattice under 10 Å across the displacements may be off by 5% or more, since it has few of the long waves on which they rest.", "The sums over the modes are given whether or not the crystal survives to each temperature, and leave out anharmonicity and thermal expansion.", "The sums also lack the part of the 4f electrons that are held in the core.", "An instability between the calculated wavevectors could be missed, as could a weak one to a uniform strain.", "The Debye temperature is that of a Debye spectrum with the same mean frequency, and can lie far from the usual one, which rests on the sound waves.", "The dispersion's lines are in the reciprocal axes of the conventional cell, and run from Γ up to the wave that doubles the primitive cell. A point with * is interpolated, which is least sure for the lowest branches, and can make a real mode imaginary. At ζ = 0 the longitudinal modes have their shift for that direction. On a superlattice under 10 Å across, a low mode with * can be off by half or more, as one was in our test of HfVGe.", "Wavevectors q are in the reciprocal axes of the conventional cell.", "Our tests of these vibrations against measurement had no crystal with a partly filled 4f shell in the core.", "The values leave out spin–orbit coupling.", "The remaining notes are on the crystal's structure and ground state.", "Sm is calculated as trivalent, with its 4f electrons held in the core, so their moment and levels are left out. Its PAW file is pslibrary's, regenerated with an added f projector that was set by agreement with VASP.", "Sm's empty 4f level may really lie below the conduction band, and narrow the gap.", "The ground state's values with spin–orbit coupling are our DFT code's without it, plus the changes that VASP finds in r²SCAN, since our DFT code can't add it with our PAW files that hold 4f electrons in the core."], "caution": "The crystal's structure or ground state is in some doubt; see the notes after the results.", "values": {"has_imaginary_modes": false, "highest_frequency_cm-1": 343, "optical_frequencies_at_gamma_cm-1": [54, 61, 71, 72, 77, 81, 84, 100, 102, 106, 111, 126, 127, 132, 137, 149, 159, 181, 184, 186, 187, 188, 192, 207, 219, 221, 233, 235, 242, 243, 244, 244, 248, 251, 274, 275, 278, 283, 285, 289, 292, 320, 320, 327, 341], "highest_longitudinal_frequency_at_gamma_cm-1": 343, "frequencies_at_zone_boundary_cm-1": {"q = (0, 1/2, 0)": [33, 33, 44, 44, 72, 72, 79, 79, 84, 84, 95, 95, 95, 95, 111, 111, 150, 150, 159, 159, 182, 182, 184, 184, 187, 187, 224, 224, 235, 235, 241, 241, 241, 241, 248, 248, 267, 267, 282, 282, 288, 288, 293, 293, 323, 323, 342, 342], "q = (1/2, 0, 0)": [42, 42, 55, 55, 70, 70, 78, 78, 90, 90, 93, 93, 93, 93, 132, 132, 135, 135, 159, 159, 182, 182, 184, 184, 188, 188, 210, 210, 231, 231, 232, 232, 254, 254, 262, 262, 265, 265, 276, 276, 282, 282, 306, 306, 315, 315, 335, 335], "q = (0, 0, 1/2)": [62, 69, 77, 77, 79, 80, 87, 92, 95, 99, 104, 111, 122, 147, 148, 162, 163, 164, 165, 168, 177, 192, 193, 194, 206, 208, 215, 227, 228, 229, 229, 242, 248, 256, 256, 260, 262, 267, 281, 285, 294, 295, 295, 303, 306, 313, 328, 333], "q = (1/2, 1/2, 0)": [63, 63, 63, 63, 69, 69, 70, 70, 85, 85, 95, 95, 101, 101, 103, 103, 149, 149, 162, 162, 182, 182, 182, 182, 184, 184, 208, 208, 232, 232, 238, 238, 250, 250, 266, 266, 270, 270, 271, 271, 276, 276, 314, 314, 314, 314, 334, 334], "q = (1/2, 1/2, 1/2)": [64, 64, 75, 75, 81, 81, 94, 94, 100, 100, 107, 107, 128, 128, 151, 151, 166, 166, 169, 169, 178, 178, 209, 209, 219, 219, 222, 222, 236, 236, 236, 236, 238, 238, 248, 248, 256, 256, 280, 280, 303, 303, 306, 306, 312, 312, 324, 324], "q = (1/2, 0, 1/2)": [64, 64, 75, 75, 82, 82, 93, 93, 99, 99, 102, 102, 136, 136, 151, 151, 164, 164, 169, 169, 179, 179, 210, 210, 218, 218, 221, 221, 228, 228, 237, 237, 245, 245, 248, 248, 256, 256, 280, 280, 302, 302, 306, 306, 312, 312, 324, 324], "q = (0, 1/2, 1/2)": [65, 65, 78, 78, 79, 79, 95, 95, 96, 96, 106, 106, 126, 126, 159, 159, 166, 166, 166, 166, 184, 184, 196, 196, 207, 207, 226, 226, 227, 227, 229, 229, 253, 253, 262, 262, 264, 264, 281, 281, 296, 296, 298, 298, 310, 310, 331, 331]}, "dispersion_cm-1": {"(ζ, 0, 0)": {"ζ = 0": [0, 0, 0, 54, 61, 71, 71, 77, 81, 84, 100, 106, 107, 111, 126, 127, 137, 137, 159, 173, 181, 184, 186, 187, 188, 192, 207, 219, 221, 235, 238, 242, 243, 244, 248, 251, 274, 275, 278, 281, 283, 285, 292, 298, 320, 320, 327, 343], "ζ = 1/4*": [25, 30, 49, 51, 63, 70, 73, 75, 81, 87, 98, 99, 102, 109, 127, 131, 133, 142, 157, 164, 181, 183, 184, 186, 188, 191, 209, 214, 224, 234, 236, 236, 243, 252, 256, 260, 267, 273, 277, 281, 282, 282, 301, 302, 313, 323, 328, 340], "ζ = 1/2": [42, 42, 55, 55, 70, 70, 78, 78, 90, 90, 93, 93, 93, 93, 132, 132, 135, 135, 159, 159, 182, 182, 184, 184, 188, 188, 210, 210, 231, 231, 232, 232, 254, 254, 262, 262, 265, 265, 276, 276, 282, 282, 306, 306, 315, 315, 335, 335]}, "(0, ζ, 0)": {"ζ = 0": [0, 0, 0, 54, 61, 71, 73, 77, 81, 84, 100, 102, 106, 111, 127, 128, 132, 137, 149, 159, 181, 184, 186, 187, 188, 192, 219, 221, 233, 235, 242, 243, 244, 244, 248, 251, 256, 275, 278, 283, 285, 289, 292, 294, 320, 327, 341, 341], "ζ = 1/4*": [18, 23, 34, 51, 62, 69, 77, 77, 81, 89, 94, 99, 107, 110, 113, 113, 142, 149, 154, 158, 181, 183, 186, 186, 187, 188, 221, 222, 233, 236, 241, 242, 243, 245, 246, 250, 260, 273, 279, 284, 285, 291, 291, 294, 321, 326, 341, 342], "ζ = 1/2": [33, 33, 44, 44, 72, 72, 79, 79, 84, 84, 95, 95, 95, 95, 111, 111, 150, 150, 159, 159, 182, 182, 184, 184, 187, 187, 224, 224, 235, 235, 241, 241, 241, 241, 248, 248, 267, 267, 282, 282, 288, 288, 293, 293, 323, 323, 342, 342]}, "(0, 0, ζ)": {"ζ = 0": [0, 0, 0, 54, 61, 71, 71, 77, 81, 84, 100, 102, 106, 111, 126, 127, 132, 137, 149, 159, 184, 186, 187, 188, 192, 207, 209, 219, 221, 233, 235, 242, 243, 244, 244, 248, 274, 275, 278, 283, 285, 289, 292, 319, 320, 320, 327, 341], "ζ = 1/4*": [54, 58, 63, 69, 70, 90, 91, 94, 102, 106, 111, 111, 118, 120, 127, 134, 138, 142, 152, 153, 183, 188, 190, 193, 208, 210, 217, 217, 224, 232, 235, 239, 244, 249, 253, 254, 273, 274, 284, 287, 289, 292, 303, 305, 305, 311, 323, 333], "ζ = 1/2": [62, 69, 77, 77, 79, 80, 87, 92, 95, 99, 104, 111, 122, 147, 148, 162, 163, 164, 165, 168, 177, 192, 193, 194, 206, 208, 215, 227, 228, 229, 229, 242, 248, 256, 256, 260, 262, 267, 281, 285, 294, 295, 295, 303, 306, 313, 328, 333]}}, "density_of_states": {"bin_width_cm-1": 20, "percent_of_modes": [0, 1, 2, 9, 10, 6, 5, 7, 3, 8, 6, 10, 9, 5, 8, 7, 5, 0]}, "mean_frequency_cm-1": 192, "mean_frequency_by_element_cm-1": {"Sm": 108, "Sn": 135, "S": 236}, "debye_temperature_of_the_mean_frequency_K": 367, "widest_gap_cm-1": 0, "zero_point_energy_meV_per_atom": 35.6, "vibrational_free_energy_meV_per_atom": {"50 K": 35, "100 K": 32, "200 K": 15, "298 K": -12, "600 K": -138, "1000 K": -364}, "vibrational_entropy_J_per_K_mol_atoms": {"50 K": 3.0, "100 K": 9.8, "200 K": 22.2, "298 K": 31.0, "600 K": 47.7, "1000 K": 60.2}, "isochoric_heat_capacity_J_per_K_mol_atoms": {"50 K": 6.1, "100 K": 14.0, "200 K": 20.9, "298 K": 23.0, "600 K": 24.4, "1000 K": 24.8}, "isochoric_specific_heat_at_298_K_J_per_g_K": 0.317, "mean_on_site_force_constant_N_per_m": {"Sm": 122, "Sn": 161, "S": 113}, "rms_displacement_along_one_axis_at_298_K_Å": {"Sm": 0.083, "Sn": 0.081, "S": 0.085}, "rms_displacement_along_one_axis_at_0_K_Å": {"Sm": 0.035, "Sn": 0.036, "S": 0.05}, "rms_displacement_by_axis_at_298_K_Å": {"Sm": {"a": 0.097, "b": 0.08, "c": 0.071}, "Sn": {"a": 0.09, "b": 0.079, "c": 0.073}, "S": {"a": 0.087, "b": 0.086, "c": 0.081}}}, "structure": {"cell": {"a": 7.835, "b": 11.414, "c": 3.867}, "sites": [["Sm", "4g", 0.0356, 0.327, 0], ["Sn", "2b", 0, 0, 0.5], ["S", "2d", 0, 0.5, 0.5], ["S", "4g", 0.1711, 0.0912, 0], ["S", "4h", 0.1709, 0.8057, 0.5]], "relaxed_in": "r²SCAN", "starting_structure": "a calculated one from the Materials Project"}, "ground_state": {"method": "r²SCAN", "program": "our DFT code", "energy_above_hull_meV_per_atom": 0, "magnetic_order_without_4f_moments": "none"}, "notes_on_the_results": {"notes": ["The zone's boundary is listed only where a wave doubles the cell. The softest mode there has 63% of its kinetic energy on Sm, 22% on S and 15% on Sn, and moves the atoms mostly along a. Sm moves furthest.", "The spectrum has no gap wider than 6 cm⁻¹.", "The remaining notes are on the crystal's structure and ground state.", "The ground state's band edges weren't searched for again with spin–orbit coupling, so its gap with that may be too wide.", "In r²SCAN, a gap as narrow as this crystal's is often half the real one, or less."]}, "run_times": {"this_property": ["Our DFT code, r²SCAN single point, 74 runs: from 18 s (16 atoms, 192 k-points) to 1.9 min (32 atoms, 96 k-points) on 16 vCPUs, summing to 68 min.", "Our DFT code, r²SCAN DFPT permittivity and Born charges with their ground state (16 atoms, 120 k-points, 1,600-point k-mesh for the field's response in a reduced basis): 7.8 min on 16 vCPUs (AMD EPYC).", "phonopy, phonon spectrum and thermal properties from given force constants (16 atoms): 3 s on 4 vCPUs (AMD EPYC).", "phonopy, phonon density of states from given force constants (16 atoms): 2 s on 4 vCPUs (AMD EPYC).", "phonopy, phonon dispersion from given force constants (16 atoms): 2 s on 4 vCPUs (AMD EPYC).", "Together these used 20 vCPU-hours."]}}